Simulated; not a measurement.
{"formula": "La2GaAl", "space_group": "Amm2", "property": "orbital make-up of the electronic states", "method": {"name": "r²SCAN, with Löwdin's projections of the states", "program": "our DFT code", "known_error": "In our tests on 61 crystals, our DFT code and VASP agreed within 0.05 eV on a centre and 1 point on a share nine times in ten, but another choice of orbitals often changes a share by 10 to 60% of itself, and typically moves a centre by 0.1 eV, or by 0.3 for an early metal's d and 0.7 for a metal's p."}, "notes": ["Our DFT code projects the states on free atoms' orbitals, made orthogonal by Löwdin's method, and our own script averages over energy, so counts and shares are approximate.", "A shell's centre is the mean energy of the middle 80% of its filled states, over all its element's atoms, and its marks are the means around their 10% and 90% points. Its count includes its share of the bonds, so a formally empty shell has one too.", "Energies are from the Fermi level, and states are counted down to −12 eV, or −17 for La 5d, Ga 4s, Ga 4p and Al 3p. A shell may have gaps between its marks, so its centre is a mean and needn't be a level. Weight in a distant band can pull a mark far out, and the centre too.", "Densities of states are of both spins, and are converged to about 5%, except beside narrow peaks and in dips. Those at the Fermi level are averaged over about 0.1 eV, so beside a steep edge they take in its tail.", "The rest of the states lies in shells that aren't named, such as most elements' outer s, or in no orbital, as between the atoms. Most metals' empty p shells aren't projected on, so their neighbours' counts and shares take in part of that weight.", "The d shell of La is wide enough to take in part of the neighbours' states, so its weight in the filled states and at the Fermi level can be too high.", "The f shell of La is empty in the free atom, so its count is mixed in from other states, and its weight in the filled states and at the Fermi level depends much on the projection."], "caution": "The crystal's structure or ground state is in some doubt; see the notes after the results.", "structure": {"cell": {"a": 4.286, "b": 4.64, "c": 11.602}, "sites": [["La", "2a", 0, 0, 0], ["La", "2b", 0.5, 0, 0.2822], ["Ga", "2a", 0, 0, 0.7098], ["Al", "2b", 0.5, 0, 0.5796]], "relaxed_in": "r²SCAN", "starting_structure": "a calculated one from the Alexandria database"}, "values": {"filled_shells": {"La 5d": {"electrons_per_atom": 2.1, "centre_eV": -1.26, "lower_mark_eV": -4.8, "upper_mark_eV": -0.2}, "La 4f": {"electrons_per_atom": 0.1, "centre_eV": -0.87, "lower_mark_eV": -3.3, "upper_mark_eV": -0.2}, "Ga 4s": {"electrons_per_atom": 1.1, "centre_eV": -5.93, "lower_mark_eV": -7.1, "upper_mark_eV": -3.0}, "Ga 4p": {"electrons_per_atom": 2.3, "centre_eV": -1.44, "lower_mark_eV": -4.3, "upper_mark_eV": -0.3}, "Al 3p": {"electrons_per_atom": 2.1, "centre_eV": -1.48, "lower_mark_eV": -5.3, "upper_mark_eV": -0.3}}, "states_at_the_fermi_level_per_eV_per_atom": 0.7, "mean_states_per_eV_per_atom_in_ranges_from_the_fermi_level": {"−1.5 to 0 eV": 1.03, "−0.3 to 0 eV": 0.97, "0 to 0.3 eV": 0.7, "0 to 1.5 eV": 0.75}, "shares_at_the_fermi_level_percent": {"La 5d": 61, "Ga 4p": 15, "Al 3p": 12, "La 4f": 4, "the rest": 8}, "states_at_the_fermi_level_per_eV_per_atom_of_its_element": {"La 5d": 0.85, "La 4f": 0.059, "Ga 4s": 0.014, "Ga 4p": 0.42, "Al 3p": 0.35}}, "ground_state": {"method": "r²SCAN", "program": "our DFT code", "energy_above_hull_meV_per_atom": 21, "magnetic_order": "ferromagnetic", "kind_of_order_is_decided_in_this_method": false}, "notes_on_the_results": {"notes": ["Within 1.5 eV of the Fermi level the density of states, per eV and atom and averaged over about 0.1 eV, is highest (1.57) at −0.40 eV. It stays above half of that from −0.88 to −0.08 eV. Within 1.5 eV of the Fermi level it is lowest (0.58) at +1.05 eV.", "The remaining notes are on the crystal's structure and ground state.", "The magnetic order is undecided, since the lowest states are too close to rank with confidence. DFT often gives a metal weak moments that the real one lacks, so this one's may not be real."]}, "run_times": {"this_property": ["Our DFT code, r²SCAN single point with density of states (4 atoms, 8×8×8 k-mesh, 15×15×15 k-mesh for the density of states, spin-polarised): 54 s on 16 vCPUs (AMD EPYC)."]}}